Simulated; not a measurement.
{"formula": "ZnTeO4", "space_group": "Pnc2", "property": "piezoelectric response", "method": {"name": "r²SCAN, from the Berry phases and stresses of strained cells, the Born charges and the vibrations at Γ, at 0 K", "program": "dft", "known_error": "In our tests of r²SCAN on three crystals like wurtzite, d₃₃ was 2 to 20% from the measured one, and a soft crystal's coefficients, or those whose electrons' and atoms' parts largely cancel, can be much further off."}, "notes": ["The coefficients are the independent ones of one domain, in Voigt's notation, with x along a and y in the plane of a and b. e is for a held strain, and d for a free crystal. Both change sign in the inverted crystal.", "The values leave out spin–orbit coupling.", "The remaining notes are on the crystal's structure and ground state.", "The gap of an oxide of Zn, Cd, In or tetravalent Sn in r²SCAN is often half the real one."], "values": {"largest_longitudinal_e_C_per_m2": 0.52, "largest_longitudinal_d_pC_per_N": 1.9, "largest_shear_d_pC_per_N": 4.4, "size_of_hydrostatic_d_pC_per_N": 1.4, "largest_longitudinal_g_mV_m_per_N": 15.1, "largest_thickness_coupling_k2_percent": 0.6, "largest_shear_thickness_coupling_k2_percent": 1.0, "largest_clamped_film_e31f_C_per_m2": 0.28, "largest_harvesting_figure_GPa": 0.56, "e_C_per_m2": {"e15": 0.21, "e24": -0.06, "e31": -0.05, "e32": 0.29, "e33": 0.52}, "d_pC_per_N": {"d15": 4.4, "d24": -0.5, "d31": -1.0, "d32": 0.6, "d33": 1.8}, "elastic_constants_GPa": {"C11": 273, "C12": 105, "C13": 84.1, "C22": 250, "C23": 138, "C33": 292, "C44": 134, "C55": 48.8, "C66": 75.6}}, "structure": {"cell": {"a": 5.148, "b": 4.609, "c": 5.583}, "sites": [["Zn", "2a", 0, 0, 0], ["Te", "2b", 0.5, 0, 0.324], ["O", "4c", 0.1933, 0.2094, 0.2903], ["O", "4c", 0.3411, 0.7439, 0.5619]], "relaxed_in": "r²SCAN", "starting_structure": "a calculated one from the Alexandria database"}, "ground_state": {"method": "r²SCAN", "program": "dft", "energy_above_hull_meV_per_atom": 23, "magnetic_order": "none"}, "notes_on_the_results": {"notes": ["The longitudinal e is largest in size along c, at +0.52 C/m². Of that, 0.00 comes from the electrons with the atoms held, and +0.52 from the atoms' shifts, to which the vibration at 308 cm⁻¹ (95% O, by kinetic energy) gives +0.32.", "A plate's most nearly longitudinal thickness vibration has a coupling k² of up to 0.6%, with the plate's normal along c. Along it, the static permittivity with the cell held is 16.7, and the stiffness against stretching is 292 GPa. A shear thickness vibration's k² is up to 1.0%, with the normal along a. Its motion is along (x, y, z) = (0.00, 0.00, 1.00), with an e of 0.21 C/m² in size and a stiffness at zero field of 48.8 GPa. The static permittivity along that normal is 10.5.", "In a film that its substrate holds in the plane, the transverse coefficient e₃₁,f, which is the charge on its faces for a stretch in the plane, is up to 0.28 C/m² in size, with the film's normal along (x, y, z) = (0.00, 0.77, 0.64). With that normal, e₃₁,f is +0.28 C/m² for a stretch along (x, y, z) = (0.00, −0.64, 0.77), against −0.08 for one across that. Of the +0.28, −0.10 comes from the electrons with the atoms held, and +0.38 from the atoms' shifts, to which the vibration at 142 cm⁻¹ (67% Zn and 28% Te, by kinetic energy) gives +0.36. The harvesting figure e₃₁,f²/ε is up to 0.56 GPa, with the normal along (x, y, z) = (0.00, 0.77, 0.64), where the film's relative permittivity is 15.8.", "In size, the largest longitudinal d is 1.9 pC/N, along (x, y, z) = (0.54, 0.00, 0.84). The largest voltage coefficient g of a plate with electrodes on its faces, which is d over the free crystal's permittivity, both along its normal, is 15.1 mV m/N, along (x, y, z) = (0.73, 0.00, 0.69). The largest shear coefficient of any cut is 4.4 pC/N in size, with the field along a, and the shear in a plane that contains the field. The hydrostatic coefficient, which is the polarisation that an equal pressure on all sides gives, is 1.4 pC/N in size. For a field along the polar axis, in whichever sense gives the larger result, the least of the three principal strain coefficients is −1.0 pC/N.", "The remaining notes are on the crystal's structure and ground state.", "The crystal lies 23 meV per atom above another structure of this formula, one built by analogy with a form of CuTeO₄, in space group Pbcn."]}, "run_times": {"this_property": ["r²SCAN DFPT Γ-point phonons, permittivity and Born charges with their ground state (12 atoms, 160 k-points, further k-points of its own for the field's response): 75 s on 16 vCPUs (Intel Xeon).", "r²SCAN single point with Berry-phase polarisation, 7 runs (12 atoms, 294 k-points): 27 to 36 s each on 4 vCPUs (Intel Xeon), summing to 3.7 min.", "Together these used 35 vCPU-minutes."]}}